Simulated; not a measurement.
{"material": "amorphous SiO₂/largely crystalline HfO₂ with an oxide layer of 75% Ti and 25% Te", "family": "dipole layers between amorphous silica and largely crystalline hafnia", "design": {"dopant": "Ti", "codopant": "Te", "share": 25}, "added_cations_1e14_per_cm2": {"Te": 1.81, "Ti": 5.44}, "method": "Learned potentials made this structure. NEP89 quenched the two films, and PET-MAD relaxed them, and then, with every mass set to 25 u, melted the middle of the stack at 5000 K, held it at 3200 K for 4.5 ps, cooled it to 1400 K in 9 ps and then to 100 K, and relaxed it. r²SCAN at 500 eV (PAW, Γ point, dipole correction) then relaxed it for up to 12 steps, towards 0.12 eV/Å. Atoms tagged 0 stayed where the potentials put them, and those tagged 2 moved as one body. The undoped stacks' and crystalline oxides' values were calculated beforehand in the DFT code, with the same PAW files. A threshold shift is the vacuum step of a blank, which is the same stack with a layer of HfO₂, less this stack's.", "check_against_measurements": "This method missed its check: for six elements, differences between mean shifts were 0.32 V off, where 0.25 was allowed and predicting no change gives 0.44. That supports a large change's direction, and not its size. The other quantities are unchecked. No measured shift was compared for Te. Measured with Ti alone, in other stacks: about +0.25 V for 1 nm of its oxide (Maeng et al., Applied Physics Letters 96, 082905, 2010).", "limits": "There is no silicon channel, gate metal or fixed charge, and the layer was put at the interface by hand. The potentials have no explicit long-range electrostatics. PET-MAD's energies favour large dipoles more than r²SCAN's do, so it probably exaggerates differences between layers. The slab's free faces can set its gap. The melt's height is fixed by an assumed volume for each oxide, which the added thickness mostly repeats.", "note": "This is one small glass. Its step scatters from glass to glass by 0.6 to 1.2 V, depending on the layer, so only the mean of many is a prediction. A state's shares are as the DFT code divides it among the atoms, and another division would give other shares.", "zero_of_the_shifts": "The blank only adds HfO₂ to HfO₂, which should shift nothing, yet its vacuum step lies 0.26 ± 0.05 V from that of the stack with no layer, for an unknown cause. So the zero of these shifts is unsure by about that much, and those from the blank were mostly more negative than the measured ones.", "threshold_shift_of_all_cells_V": {"mean": -0.373, "standard_error": 0.063, "cells": 126, "mean_from_the_stack_with_no_layer": -0.104}, "r2SCAN": {"vacuum_step_hafnia_less_silica_eV": -1.133, "slab_gap_eV": 3.208, "highest_filled_state_shares": {"O": 0.94, "Si": 0.0, "Hf": 0.05, "Ti": 0.01, "Te": 0.0}, "lowest_empty_state_shares": {"O": 0.25, "Si": 0.0, "Hf": 0.07, "Ti": 0.61, "Te": 0.07}, "threshold_shift_V": -0.485, "largest_force_left_eV_per_angstrom": 0.061, "dopants": {"Te": {"effective_coordination_number": 2.99, "oxygen_bond_angstrom": 1.897, "share_of_its_oxygens_on_Si": 0.33, "share_of_its_oxygens_on_Hf": 0.33}, "Ti": {"effective_coordination_number": 4.38, "oxygen_bond_angstrom": 1.862, "share_of_its_oxygens_on_Si": 0.22, "share_of_its_oxygens_on_Hf": 0.74}}, "Si_O_Si_bridges": 41, "oxygens_on_one_Si": 14, "O_O_bonds": 0}, "structure_from_the_learned_potentials": {"cell_angstrom": [10.5, 10.5, 29.0], "elements": "O O O O Si O Si O O O O O Si O O Si Si Si O Si Si O O O Si O Si O O Si O O O Si O O O O O Si Si O O Si O O O O O Si Si O O O O O O Si Si O Si O O O Si Si O O Si O O Si O O Hf Hf O O O O O O O O O Hf Hf O Hf O Hf Hf Hf Hf O O Hf O Hf O O O O O O O O Hf Hf O Hf Hf Hf O O O Hf O O O O O O Hf O Hf O O O O O O Hf Hf O O O Hf O O O O Hf Hf O O Ti O O O Ti Ti O O O O O Ti Ti Te O O Te O O O Ti O", "tags": "101100001101111010111001000011101101111100010001011101000000111001010010112112121122211212111222212212111212222211222221211211111212212111122212111111111111111111111111", "positions_angstrom": [[1.857, 7.301, 9.7], [8.443, 6.073, 7.639], [1.679, 8.812, 17.89], [5.008, 9.702, 11.547], [9.724, 2.888, 8.12], [2.887, 0.908, 7.825], [4.263, 3.494, 6.792], [10.034, 6.24, 5.629], [1.52, 6.421, 12.057], [2.917, 3.072, 12.95], [4.219, 4.968, 6.126], [9.992, 6.413, 10.12], [3.658, 1.765, 9.034], [4.137, 8.783, 9.269], [1.551, 4.575, 10.34], [7.697, 0.242, 5.65], [10.09, 0.769, 10.315], [8.454, 5.959, 6.006], [8.877, 0.598, 11.359], [3.085, 6.894, 12.202], [4.554, 7.024, 14.595], [3.634, 6.554, 7.987], [2.22, 6.694, 5.823], [9.378, 1.71, 9.176], [1.938, 1.7, 6.738], [7.77, 4.581, 5.415], [6.352, 8.117, 5.909], [4.83, 7.526, 5.765], [7.73, 5.095, 9.947], [5.17, 9.843, 9.966], [8.22, 3.246, 11.827], [3.028, 2.708, 6.036], [8.897, 8.693, 8.672], [9.0, 5.566, 9.078], [8.655, 2.882, 6.933], [0.285, 9.798, 9.939], [1.448, 5.127, 15.502], [8.255, 8.536, 13.434], [3.287, 2.212, 10.581], [7.858, 1.642, 12.11], [7.491, 9.409, 8.293], [9.236, 10.458, 5.206], [0.541, 7.594, 7.724], [0.481, 0.809, 16.273], [6.641, 9.567, 5.177], [3.904, 3.24, 8.385], [10.012, 4.357, 8.755], [6.73, 9.612, 9.679], [6.643, 8.289, 7.492], [3.466, 7.322, 9.4], [7.34, 4.564, 11.442], [3.929, 0.285, 13.632], [7.672, 0.173, 7.284], [3.343, 7.43, 15.54], [0.144, 10.117, 7.491], [0.609, 8.67, 5.322], [5.844, 3.1, 6.621], [0.024, 8.908, 8.572], [0.727, 7.261, 6.123], [7.322, 1.73, 5.098], [1.069, 6.11, 10.502], [0.77, 1.644, 10.971], [3.952, 6.646, 10.814], [1.306, 0.767, 5.566], [0.179, 10.134, 5.861], [4.273, 9.378, 12.931], [0.671, 2.4, 7.539], [7.622, 5.85, 12.448], [3.73, 6.478, 6.39], [7.495, 7.1, 5.364], [4.906, 0.784, 9.302], [7.357, 3.101, 6.004], [5.186, 1.956, 20.235], [0.286, 1.846, 20.286], [7.45, 7.143, 23.474], [0.921, 3.666, 19.717], [10.372, 8.884, 20.185], [8.598, 1.893, 23.902], [5.765, 4.255, 11.522], [8.924, 3.644, 22.089], [5.779, 0.212, 18.268], [0.742, 8.014, 15.325], [3.347, 5.389, 23.9], [0.95, 3.64, 21.896], [0.911, 8.892, 23.855], [1.04, 10.492, 19.636], [8.062, 10.074, 14.784], [8.599, 8.891, 23.902], [6.668, 3.511, 19.885], [6.198, 3.645, 21.89], [3.747, 8.976, 18.786], [4.184, 1.932, 18.326], [1.207, 7.317, 19.716], [7.45, 3.643, 23.476], [3.353, 8.896, 23.898], [6.157, 8.894, 23.843], [4.789, 8.895, 22.369], [2.968, 8.481, 12.552], [10.041, 8.894, 22.38], [3.352, 1.894, 23.898], [7.503, 8.8, 16.285], [3.669, 3.643, 22.081], [7.536, 5.451, 19.745], [0.452, 0.78, 17.877], [2.376, 8.865, 20.295], [3.674, 7.144, 22.089], [6.332, 1.506, 11.586], [4.789, 1.895, 22.369], [7.453, 0.142, 23.475], [0.908, 1.895, 23.857], [10.041, 1.894, 22.381], [2.203, 3.642, 23.479], [6.843, 0.233, 19.963], [1.757, 0.009, 15.623], [8.922, 7.146, 22.084], [6.153, 5.394, 23.846], [2.203, 7.143, 23.48], [6.2, 7.142, 21.888], [0.952, 7.146, 21.895], [4.981, 5.341, 20.169], [3.673, 0.146, 22.082], [6.219, 0.317, 15.526], [3.021, 0.469, 19.031], [2.208, 0.143, 23.481], [5.889, 3.235, 18.094], [6.535, 7.382, 19.801], [4.579, 5.255, 17.29], [10.036, 3.905, 18.223], [7.842, 1.934, 19.908], [0.905, 5.398, 23.847], [4.048, 9.53, 16.741], [8.595, 5.396, 23.899], [4.786, 5.393, 22.371], [4.811, 2.649, 12.068], [6.157, 1.896, 23.842], [5.121, 8.891, 20.326], [10.129, 5.375, 20.263], [1.593, 3.494, 14.486], [7.728, 5.397, 17.19], [8.926, 0.143, 22.09], [0.951, 0.142, 21.9], [6.2, 0.142, 21.889], [0.087, 6.403, 16.001], [10.037, 5.396, 22.375], [2.062, 5.38, 20.02], [7.692, 8.937, 19.761], [3.636, 5.276, 18.944], [5.608, 7.909, 18.102], [5.333, 2.633, 14.004], [0.643, 2.297, 15.637], [2.241, 8.856, 16.148], [4.765, 1.273, 14.978], [5.17, 8.417, 13.907], [9.126, 6.113, 14.671], [3.893, 6.128, 13.369], [2.826, 3.384, 18.788], [3.113, 7.008, 18.658], [9.124, 5.36, 18.631], [1.606, 3.134, 11.513], [9.092, 6.943, 12.989], [3.873, 2.056, 16.334], [10.316, 6.68, 18.01], [6.134, 4.694, 16.377], [0.5, 3.673, 12.88], [5.844, 6.264, 15.21], [7.963, 1.197, 13.634], [5.955, 9.368, 16.908], [9.63, 0.137, 15.696]]}, "structure_after_r2SCAN": {"cell_angstrom": [10.5, 10.5, 29.0], "elements": "O O O O Si O Si O O O O O Si O O Si Si Si O Si Si O O O Si O Si O O Si O O O Si O O O O O Si Si O O Si O O O O O Si Si O O O O O O Si Si O Si O O O Si Si O O Si O O Si O O Hf Hf O O O O O O O O O Hf Hf O Hf O Hf Hf Hf Hf O O Hf O Hf O O O O O O O O Hf Hf O Hf Hf Hf O O O Hf O O O O O O Hf O Hf O O O O O O Hf Hf O O O Hf O O O O Hf Hf O O Ti O O O Ti Ti O O O O O Ti Ti Te O O Te O O O Ti O", "tags": "101100001101111010111001000011101101111100010001011101000000111001010010112112121122211212111222212212111212222211222221211211111212212111122212111111111111111111111111", "positions_angstrom": [[1.857, 7.363, 9.703], [8.443, 6.073, 7.639], [1.89, 8.878, 18.138], [5.062, 9.632, 11.563], [9.724, 2.888, 8.12], [2.887, 0.908, 7.825], [4.263, 3.494, 6.792], [10.034, 6.24, 5.629], [1.536, 6.488, 12.066], [2.848, 3.246, 12.964], [4.219, 4.968, 6.126], [9.997, 6.419, 10.109], [3.653, 1.772, 9.055], [4.155, 8.802, 9.25], [1.574, 4.639, 10.331], [7.697, 0.242, 5.65], [10.072, 0.797, 10.32], [8.454, 5.959, 6.006], [8.877, 0.696, 11.395], [3.102, 6.983, 12.22], [4.568, 7.078, 14.657], [3.634, 6.554, 7.987], [2.22, 6.694, 5.823], [9.354, 1.71, 9.163], [1.938, 1.7, 6.738], [7.77, 4.581, 5.415], [6.352, 8.117, 5.909], [4.83, 7.526, 5.765], [7.7, 5.112, 9.932], [5.182, 9.843, 9.985], [8.158, 3.34, 11.848], [3.028, 2.708, 6.036], [8.895, 8.686, 8.668], [8.992, 5.562, 9.081], [8.655, 2.882, 6.933], [0.248, 9.812, 9.942], [0.946, 5.209, 15.493], [8.169, 8.752, 13.363], [3.29, 2.227, 10.608], [7.872, 1.733, 12.178], [7.491, 9.409, 8.293], [9.236, 10.458, 5.206], [0.541, 7.594, 7.724], [0.709, 0.801, 16.338], [6.641, 9.567, 5.177], [3.904, 3.24, 8.385], [10.012, 4.357, 8.755], [6.742, 9.63, 9.679], [6.643, 8.289, 7.492], [3.469, 7.35, 9.392], [7.24, 4.62, 11.424], [4.058, 0.452, 13.542], [7.672, 0.173, 7.284], [3.332, 7.304, 15.637], [0.144, 10.117, 7.491], [0.609, 8.67, 5.322], [5.844, 3.1, 6.621], [0.024, 8.908, 8.572], [0.727, 7.261, 6.123], [7.322, 1.73, 5.098], [1.078, 6.164, 10.512], [0.785, 1.673, 10.907], [3.946, 6.706, 10.824], [1.306, 0.767, 5.566], [0.179, 10.134, 5.861], [4.293, 9.461, 12.958], [0.671, 2.4, 7.539], [7.444, 5.97, 12.374], [3.73, 6.478, 6.39], [7.495, 7.1, 5.364], [4.898, 0.795, 9.349], [7.357, 3.101, 6.004], [5.509, 1.994, 20.395], [0.659, 1.905, 20.426], [7.824, 7.197, 23.643], [1.31, 3.713, 19.888], [10.7, 8.946, 20.359], [8.971, 1.947, 24.071], [5.684, 4.214, 11.508], [9.298, 3.698, 22.258], [5.994, 0.18, 18.39], [0.673, 8.068, 15.697], [3.721, 5.443, 24.068], [1.324, 3.694, 22.065], [1.285, 8.946, 24.023], [1.342, 10.547, 19.733], [8.209, 10.205, 14.825], [8.973, 8.945, 24.071], [7.035, 3.418, 20.023], [6.572, 3.699, 22.058], [4.059, 9.057, 18.938], [4.531, 1.995, 18.48], [1.519, 7.401, 19.862], [7.824, 3.697, 23.644], [3.727, 8.95, 24.067], [6.531, 8.948, 24.012], [5.163, 8.949, 22.538], [2.974, 8.571, 12.585], [10.415, 8.948, 22.549], [3.726, 1.948, 24.067], [7.688, 8.822, 16.248], [4.043, 3.697, 22.25], [7.834, 5.416, 19.815], [0.704, 0.82, 17.947], [2.715, 8.92, 20.455], [4.047, 7.198, 22.258], [6.323, 1.513, 11.756], [5.163, 1.949, 22.537], [7.827, 0.196, 23.644], [1.282, 1.949, 24.026], [10.414, 1.948, 22.55], [2.576, 3.696, 23.648], [7.108, 0.131, 20.092], [1.964, -0.093, 15.753], [9.296, 7.2, 22.253], [6.526, 5.448, 24.015], [2.576, 7.197, 23.648], [6.573, 7.196, 22.056], [1.326, 7.2, 22.064], [5.302, 5.522, 20.345], [4.046, 0.2, 22.251], [6.365, 0.358, 15.58], [3.319, 0.531, 19.145], [2.581, 0.197, 23.649], [6.258, 3.23, 18.227], [6.822, 7.346, 19.95], [5.077, 5.39, 17.529], [10.36, 3.903, 18.462], [8.148, 1.826, 20.033], [1.279, 5.452, 24.016], [4.262, 9.375, 16.84], [8.969, 5.45, 24.067], [5.16, 5.447, 22.54], [4.757, 2.624, 12.183], [6.53, 1.95, 24.011], [5.47, 8.96, 20.472], [10.5, 5.44, 20.449], [1.43, 3.663, 14.424], [8.18, 5.677, 17.157], [9.299, 0.197, 22.258], [1.325, 0.196, 22.068], [6.574, 0.196, 22.058], [-0.314, 6.524, 16.132], [10.41, 5.45, 22.543], [2.418, 5.464, 20.189], [8.016, 8.881, 19.938], [3.966, 5.388, 19.123], [5.958, 7.961, 18.245], [5.31, 2.751, 14.126], [0.956, 2.25, 15.612], [2.299, 8.737, 16.347], [4.885, 1.312, 15.059], [5.102, 8.526, 14.033], [8.933, 6.363, 14.548], [3.934, 6.229, 13.385], [3.192, 3.477, 18.943], [3.418, 7.084, 18.757], [9.501, 5.386, 18.888], [1.588, 3.18, 11.478], [8.898, 7.115, 12.87], [4.142, 1.982, 16.53], [10.558, 6.725, 18.18], [6.507, 4.924, 16.446], [0.387, 3.662, 12.787], [5.913, 6.365, 15.248], [8.092, 1.362, 13.717], [6.147, 9.354, 16.97], [9.809, 0.225, 15.749]]}, "run_times": ["melt and quench of 2 cells with the learned potential PET-MAD, 64 runs (168 atoms): 2,744 to 5,994 s each on 4 vCPUs (AMD EPYC, Intel Xeon).", "r²SCAN relaxation, 128 runs (168 atoms): 97 to 1,153 s each on 16 vCPUs (AMD EPYC, Intel Xeon).", "HSE06 single point, 4 runs (168 atoms): 422 to 689 s each on 16 vCPUs (AMD EPYC, Intel Xeon)."]}